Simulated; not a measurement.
{"reaction": "AlMe2(CH2SiMe3) → AlMe2 + CH2SiMe3", "what": "Loss of CH2SiMe3 from dimethyl(trimethylsilylmethyl)aluminium as a radical, in the gas", "ligands": {"Me": "methyl", "CH2SiMe3": "trimethylsilylmethyl"}, "about": "Each species is calculated as one uncharged molecule in vacuum, in its lowest form found, whatever its form in a real solid, liquid or vapour. Molecules are chosen to fill series, and some have never been made.", "series": ["Loss of CH2SiMe3 from MMe2(CH2SiMe3) as a radical, in the gas", "Loss of X from AlMe2X as a radical, in the gas"], "method": {"program": "The DFT code, in Gaussian basis sets, with all electrons and scalar relativity (X2C).", "structures": "Shapes, conformers and spins were searched with the learned potential OrbMol-v2. The lowest few of each spin were then relaxed in PBE0-D3(BJ), which also gave the harmonic vibrations. That used x2c-TZVPPall on C and H, and the energies' basis on other atoms.", "energies": "Single points on those structures, each with a search for lower electronic states, in x2c-TZVPPall (quadruple zeta from K on) with added diffuse functions, and with no counterpoise correction. Open shells are unrestricted, and so is a singlet where that lowers it. Each species has the spin that is lowest in ωB97M-V, which is the main method. ωB97M(2) is a double hybrid.", "CCSD(T)": "On restricted Hartree–Fock orbitals, in x2c-TZVPPall, plus MP2's change on going to x2c-QZVPPall with added diffuse functions. Hf to Hg instead have cc-pwCVTZ-PP and cc-pwCVQZ-PP, with core potentials. The valence is correlated, with any shells just under it, and the rest is frozen. It isn't extrapolated to a complete basis.", "thermal_terms": "An ideal gas at 1 bar, of rigid rotors with PBE0-D3(BJ)'s unscaled harmonic vibrations. The entropy of modes under about 100 cm⁻¹ is damped by Grimme's formula. Only one conformer counts, so entropies and free energies of floppy molecules are rough. All the methods share these terms, and the spin–orbit shift.", "charges_and_bond_orders": "Intrinsic charges and spin populations come from the DFT code's own form of intrinsic atomic orbitals, and bond orders are Wiberg–Mayer indices in similar orbitals.", "spin_orbit_coupling": "Only degenerate radicals' first-order lowering is counted, from their PBE0 orbitals, or for a free atom from the DFT code's built-in PBE atom."}, "check_against_measurements": "This reaction counts as unchecked, as the check had too few cases like it. On 36 measured main-group bond enthalpies (nearly all to H, halogens or alkyls, and none of them to Ga or In), ωB97M-V is off by a mean of 10 kJ/mol (3.1%), and passes the marks that were set beforehand.", "check_of_the_search": "Of 139 random reactions that were searched again, with 2.5 times the effort and other random starts, 0 of 263 species and 2 of 32 saddles came out over 4 kJ/mol lower. The largest fall in a barrier was 41 kJ/mol (13%). The reaction enthalpies moved by a mean of 0.1 kJ/mol (0.04%). That leaves out 1 whose repeat hadn't ended.", "products_less_reactants": {"enthalpy_at_298_K_kJ_per_mol": {"ωB97M-V": 364.1, "PBE0-D3(BJ)": 340.0, "r²SCAN-D4": 327.9, "ωB97M(2)": 359.3, "CCSD(T)": 352.9}, "agreement": "The 5 values agree on its sign. They span 36 kJ/mol, or 10% of ωB97M-V's.", "its_parts_kJ_per_mol": {"ωB97M-V electronic energy": 374.9, "spin–orbit shift": 0.0, "PBE0-D3(BJ) zero-point energy": -13.1, "heating to 298 K": 2.3}, "PBE0-D3(BJ)_entropy_at_298_K_J_per_mol_K": 188, "ωB97M-V_Gibbs_energy_at_1_bar_kJ_per_mol": {"298 K": 308, "500 K": 268, "700 K": 229}, "D3(BJ)_dispersion's_part_of_PBE0's_value_kJ_per_mol": 14.7}, "the_broken_bond_in_PBE0-D3(BJ)": {"ligand": "CH2SiMe3", "distances_Å": {"Al–C": 1.951}, "bond_order": 0.81, "relaxed_force_constant_N_per_m": 222, "ligand's_intrinsic_charge_e": -0.37, "ligand's_Bader_charge_e": -0.77, "electronic_energy_to_part_the_unrelaxed_fragments_kJ_per_mol": 392, "their_relaxation_afterwards_kJ_per_mol": {"the rest": -1, "the ligand": -41}}, "ceilings_on_the_rate": {"method": "A rough ceiling, as no path was searched: the equilibrium constant, times the rate at which the two products would rejoin if every collision of hard spheres 5 Å across did so, and at most kT/h. A barrier to rejoining, a change of spin or the need to line up makes the real rate lower, perhaps by powers of ten. It's the forward rate alone, in the high-pressure limit, so a small molecule at a reactor's pressure can be far slower, and a surface far faster. The rates aren't checked against measurements, and an error of 10 kJ/mol changes one 8-fold at 300 °C. The methods share their entropies, whose error can be tenfold too, and isn't in the spread.", "200 °C": {"log10_of_the_rate_per_s": {"ωB97M-V": -20.4, "PBE0-D3(BJ)": -17.7, "r²SCAN-D4": -16.4, "ωB97M(2)": -19.8, "CCSD(T)": -19.1}, "spread_across_methods_in_powers_of_ten": 4.0, "in_ωB97M-V": {"set_by": "the products' parting", "ΔH_kJ_per_mol": 363, "log10_of_the_prefactor_of_exp(−ΔH/RT)_per_s": 19.7}}, "300 °C": {"log10_of_the_rate_per_s": {"ωB97M-V": -13.3, "PBE0-D3(BJ)": -11.2, "r²SCAN-D4": -10.1, "ωB97M(2)": -12.9, "CCSD(T)": -12.3}, "spread_across_methods_in_powers_of_ten": 3.3, "in_ωB97M-V": {"set_by": "the products' parting", "ΔH_kJ_per_mol": 362, "log10_of_the_prefactor_of_exp(−ΔH/RT)_per_s": 19.7}}, "400 °C": {"log10_of_the_rate_per_s": {"ωB97M-V": -8.4, "PBE0-D3(BJ)": -6.5, "r²SCAN-D4": -5.6, "ωB97M(2)": -8.0, "CCSD(T)": -7.5}, "spread_across_methods_in_powers_of_ten": 2.8, "in_ωB97M-V": {"set_by": "the products' parting", "ΔH_kJ_per_mol": 361, "log10_of_the_prefactor_of_exp(−ΔH/RT)_per_s": 19.6}}}, "species": [{"species": "AlMe2(CH2SiMe3)", "name": "dimethyl(trimethylsilylmethyl)aluminium", "formula": "C6H17AlSi", "spin": "singlet", "starts_relaxed": {"by the learned potential": 32, "by DFT, until clearly higher": 3}, "in_PBE0-D3(BJ)": {"bonds_to_the_centre": [{"ligand": "Me", "count": 2, "distances_Å": {"Al–C": 1.958}, "bond_order": 0.82, "relaxed_force_constant_N_per_m": 224, "ligand's_intrinsic_charge_e": -0.39}, {"ligand": "CH2SiMe3", "count": 1, "distances_Å": {"Al–C": 1.951}, "bond_order": 0.81, "relaxed_force_constant_N_per_m": 222, "ligand's_intrinsic_charge_e": -0.37}], "angles_degrees": {"C–Al–C": [120]}, "centre's_charge_e": {"intrinsic": 1.15, "Bader": 2.3}, "dipole_moment_D": 0.34, "highest_filled_level_eV": -7.18, "orbital_gap_eV": 6.74, "zero_point_energy_kJ_per_mol": 545.8, "entropy_at_298_K_J_per_mol_K": 512, "strongest_harmonic_infrared_bands_[cm⁻¹,km/mol]": [[749, 159], [770, 111], [871, 135], [923, 115], [941, 119]], "atoms_Å": "Al 0.000 0.000 0.000; C -0.346 -1.772 0.758; H -0.902 -2.383 0.037; H -0.947 -1.735 1.670; H 0.575 -2.319 0.979; C 1.525 0.265 -1.197; H 2.458 0.322 -0.625; H 1.451 1.183 -1.783; H 1.642 -0.572 -1.892; C -3.894 -0.022 0.215; Si -2.776 1.206 -0.657; C -3.710 2.804 -0.958; C -2.282 0.480 -2.326; C -1.230 1.470 0.362; H -3.377 -0.966 0.400; H -4.784 -0.239 -0.381; H -4.226 0.369 1.180; H -4.015 3.259 -0.013; H -4.610 2.632 -1.555; H -3.087 3.527 -1.490; H -1.807 -0.503 -2.224; H -1.582 1.132 -2.855; H -3.154 0.339 -2.969; H -1.514 1.530 1.417; H -0.767 2.421 0.079"}}, {"species": "AlMe2", "name": "dimethylaluminium", "formula": "C2H6Al", "spin": "doublet", "⟨S²⟩_in_ωB97M-V": 0.751, "starts_relaxed": {"by the learned potential": 16, "by DFT, until clearly higher": 1}, "in_PBE0-D3(BJ)": {"bonds_to_the_centre": [{"ligand": "Me", "count": 2, "distances_Å": {"Al–C": 1.969}, "bond_order": 0.87, "relaxed_force_constant_N_per_m": 207, "ligand's_intrinsic_charge_e": -0.38}], "angles_degrees": {"C–Al–C": [118]}, "centre's_charge_e": {"intrinsic": 0.76, "Bader": 1.49}, "centre's_intrinsic_spin_population": 0.82, "dipole_moment_D": 0.43, "highest_filled_level_eV": -4.98, "orbital_gap_eV": 3.22, "zero_point_energy_kJ_per_mol": 182.5, "entropy_at_298_K_J_per_mol_K": 312, "strongest_harmonic_infrared_bands_[cm⁻¹,km/mol]": [[672, 60], [738, 74], [1185, 15], [3021, 20], [3096, 20]], "atoms_Å": "Al 0.000 0.000 0.000; C 1.318 0.238 1.444; H 0.907 0.658 2.362; H 1.767 -0.732 1.685; H 2.128 0.891 1.100; C 0.656 -0.666 -1.733; H 1.182 -1.616 -1.586; H -0.125 -0.820 -2.479; H 1.383 0.043 -2.143"}}, {"species": "CH2SiMe3", "name": "trimethylsilylmethyl radical", "formula": "C4H11Si", "smiles": "[CH2][Si](C)(C)C", "spin": "doublet", "⟨S²⟩_in_ωB97M-V": 0.753}], "run_times": ["search over shapes, conformers and spins, with the learned potential OrbMol-v2, 3 runs (9 to 25 atoms): 24 to 172 s each on 4 vCPUs (AMD EPYC).", "PBE0-D3(BJ) relaxations and vibrations, in the DFT code (25 atoms): 275 s on 8 vCPUs (AMD EPYC).", "single points in four functionals, with PBE0's charges and bond orders, in the DFT code (25 atoms): 162 s on 8 vCPUs (AMD EPYC).", "PBE0-D3(BJ) relaxations and vibrations, in the DFT code, 2 runs (9 to 16 atoms): 30 to 125 s each on 4 vCPUs (AMD EPYC).", "single points in four functionals, with PBE0's charges and bond orders, in the DFT code, 2 runs (9 to 16 atoms): 47 to 114 s each on 4 vCPUs (AMD EPYC).", "CCSD(T) in a triple-zeta basis, and MP2 in a quadruple-zeta one, in the DFT code (25 atoms): 317 s on 32 vCPUs (AMD EPYC).", "CCSD(T) in a triple-zeta basis, and MP2 in a quadruple-zeta one, in the DFT code (9 atoms): 18 s on 8 vCPUs (AMD EPYC).", "CCSD(T) in a triple-zeta basis, and MP2 in a quadruple-zeta one, in the DFT code (16 atoms): 222 s on 16 vCPUs (AMD EPYC).", "PBE0-D3(BJ) single points of the two unrelaxed fragments, in the DFT code (9 atoms): 7 s on 8 vCPUs (AMD EPYC)."]}